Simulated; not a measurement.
{"material": "A free film of α (corundum, R-3c) Al2O3 with (11-20) faces, 6 layers of cations thick, at its crystal's own lattice, with 2 × (O replaced by NH) on each face of the cell", "series": ["A free film of α (corundum, R-3c) Al2O3 with (11-20) faces, 6 layers of cations thick, at its crystal's own lattice, with both faces ended alike. What changes is the ending."], "method": "Plane-wave PAW DFT in VASP 6.6.1, with static nuclei and a 600 eV cutoff, on a neutral periodic film of Al24O32N4H4 with 14 Å of vacuum and a dipole correction. It was cut from the crystal's r²SCAN+rVV10 structure (indexed on a cell of 4.750, 4.750 and 12.963 Å at 90.0°, 90.0° and 120.0°), with a face of 5.118 × 6.982 Å at 84.2°. Energies are on a 2×2 k-mesh that is shifted off Γ. Levels are on a 4×2 one with Γ, which can miss a band's edge, and so are HSE06's energies, as differences from r²SCAN+rVV10's. One-shot HSE06 is HSE06's energy and levels on r²SCAN+rVV10's orbitals, without self-consistency. There is no vibrational energy, substrate or electrode. The learned potential PET-MAD, with an electrostatic term of ours, relaxed 519 arrangements of a face on 1 cut of the crystal, with the inside held, and then 48 whole films. With its steps, r²SCAN+rVV10 relaxed 6 structures, and this is the lowest that keeps the phase. The others ended +0.01, +0.03, +0.42, +0.48 and +0.53 eV from it. No larger cell was searched, and no other phase unless the film fell into it. Every atom was free, with no symmetry. The other functionals' values are single points on that structure and on its crystal's. By our own marks, a film keeps its phase if at most a twentieth of its middle layers' bonds break, as few are new, and as vectors they lie within 0.35 Å of the crystal's on average. A bond that moves by over 1.2 Å counts as broken.", "known_errors": ["We have no measured energy for this sort of ending.", "The crystals' ionisation energies in HSE06, one-shot or self-consistent, against 9 from photoemission on oxides and GaN: 7% off on average (our mark is 10%), and 3 are too large in size; the changes between them are 71% off (mark 50%), and 24 of 27 go the right way. This missed our marks.", "A search with twice the effort, from another seed, found a lower form, by over 0.02 J/m², in 3 of 34 films with an ending or moved ions that keep their phase. The largest gain was 0.09 J/m², or 8% of their mean surface energy.", "The records give the forms so found, but a film with no such start may have missed as much.", "With hydrogen on the faces, the levels depend on which of several nearly tied arrangements is lowest. In 33 of our first 94 watered films with several forms, those within 0.1 eV of each other differed by over 0.5 eV in the vacuum's step, and by up to 1.9 eV, or 30% of an ionisation energy.", "In PBEsol, Quantum ESPRESSO's energies for each area differ from VASP's by 1.1% on average, in 82 of our bare films.", "On average over the 27 of our bare Al2O3 films that had both, one-shot HSE06 differs from self-consistent HSE06 by 0.2% in the energy for each area, +0.06 eV (+0.8%) in the ionisation energy and -0.01 eV (-0.2%) in the gap."], "thickness_at_the_crystal's_density_nm": 1.42, "r²SCAN+rVV10_phase": "Of the 72 bonds that its middle has as cut, it has broken 0, and it has made 0 new. As vectors they lie 0.03 Å from the crystal's. The coordination there is 5.8. So it keeps its phase.", "energies": {"about": "The film's energy over that of its crystal and the gases, for the area of its two faces, so it's their mean. The cell takes up 4 NH3 and gives off 4 H2O, as free molecules at 0 K.", "surface_energy_J_per_m2": {"r²SCAN+rVV10": 3.265, "r²SCAN": 3.053, "PBEsol": 2.792, "LDA": 3.04, "one-shot HSE06": 2.805, "spread_as_percent_of_the_main_value": 14}, "the_compound's_usual_phase": "α (corundum, R-3c)", "the_film's_energy_over_that_phase's_crystal_and_the_gases_meV_per_cation": {"r²SCAN+rVV10": 603.6, "r²SCAN": 564.4, "PBEsol": 516.3, "LDA": 562.0, "one-shot HSE06": 518.7}, "coverage": "5.63 × (O replaced by NH) per nm²", "energy_of_the_change_from_the_bare_film_eV": {"for": "each (O replaced by NH)", "r²SCAN+rVV10": 0.812, "r²SCAN": 0.846, "PBEsol": 0.706, "LDA": 0.705, "one-shot HSE06": 0.753, "methods_agree_on_the_sign": "yes"}}, "r²SCAN+rVV10_stress": {"about": "The film's stress beyond its crystal's, as the mean of its two faces. It's positive where a face would shrink, and x is along the cell's first axis.", "surface_stress_N_per_m": {"xx": -0.8, "yy": 1.35, "xy": -1.37}}, "levels_eV": {"the_top's_vacuum_over_the_bottom's": {"r²SCAN+rVV10": 0.0, "r²SCAN": 0.0, "PBEsol": 0.0, "LDA": 0.0}, "about_the_edges": "Against the vacuum beside each face. The film's own edges are its last filled and first empty levels, wherever in the film they lie. The crystal's edges are those of the bulk, placed by the mean potential at the middle layers' cations, so they leave out surface states and confinement.", "the_film's_own_edges": {"r²SCAN+rVV10": {"top": {"ionisation_energy": 5.6, "electron_affinity": 1.58}, "bottom": {"ionisation_energy": 5.6, "electron_affinity": 1.58}, "gap": 4.02}, "one-shot HSE06": {"top": {"ionisation_energy": 6.31, "electron_affinity": 1.43}, "bottom": {"ionisation_energy": 6.31, "electron_affinity": 1.43}, "gap": 4.88}}, "the_crystal's_edges": {"r²SCAN+rVV10": {"top": {"ionisation_energy": 6.64, "electron_affinity": -0.55}, "bottom": {"ionisation_energy": 6.64, "electron_affinity": -0.55}, "gap": 7.19}, "one-shot HSE06": {"top": {"ionisation_energy": 7.45, "electron_affinity": -0.68}, "bottom": {"ionisation_energy": 7.45, "electron_affinity": -0.68}, "gap": 8.14}}, "change_in_the_crystal's_ionisation_energy_from_the_bare_film_as_the_faces'_mean": {"r²SCAN+rVV10": -2.19, "one-shot HSE06": -2.19, "methods_agree_on_the_sign": "yes"}}, "r²SCAN+rVV10_structure": {"about": "Coordinations are Hoppe's effective ones, with their weighted bond lengths. An anion's charge is Bader's, with its hydrogens'. A face's anions are those down to 1.2 Å under its outer layer of cations.", "space_group_within_0.05_A": "P-1", "its_cut_leaves_two_like_faces": true, "the_crystal": {"coordination": 5.8, "bond_A": 1.899, "bader_charge_e": 2.52, "anions": ["6 O on 4 cations at 1.91 Å, -1.68 e"]}, "layers_of_cations_from_the_top": {"coordination": [4.7, 5.8, 5.8, 5.8, 5.8, 4.7], "bond_A": [1.876, 1.904, 1.898, 1.898, 1.904, 1.876], "bader_charge_e": [2.47, 2.51, 2.52, 2.52, 2.51, 2.47]}, "spacings_between_them_A": [2.315, 2.386, 2.374, 2.386, 2.314], "their_changes_from_the_crystal's_percent": [-2.5, 0.5, 0.0, 0.5, -2.5], "each_face's_anions_and_any_foreign_ones_inside": {"top": ["1 N on 4 cations at 1.91 Å, -2.34 e", "1 NH2 on 2 cations at 1.97 Å, -0.81 e", "2 O on 3 cations at 1.86 Å, -1.66 e", "2 O on 4 cations at 1.95 Å, -1.69 e"], "bottom": ["1 N on 4 cations at 1.91 Å, -2.34 e", "1 NH2 on 2 cations at 1.97 Å, -0.81 e", "2 O on 3 cations at 1.86 Å, -1.66 e", "2 O on 4 cations at 1.95 Å, -1.69 e"]}, "cell_A": [[5.118, 0.0, 0.0], [0.71, 6.946, 0.0], [0.0, 0.0, 29.5]], "fractional_positions": {"H": "0.0325 0.8322 0.7626; 0.8985 0.6324 0.7594; 0.6073 0.8646 0.2406; 0.4733 0.6648 0.2374", "N": "0.9689 0.7366 0.7401; 0.3404 0.8947 0.6874; 0.1652 0.6022 0.3127; 0.5368 0.7604 0.2599", "O": "0.6663 0.1100 0.7248; 0.3613 0.4057 0.7245; 0.6706 0.5928 0.6790; 0.0085 0.2541 0.6710; 0.5053 0.2476 0.6487; 0.8518 0.9032 0.6449; 0.1548 0.5936 0.6446; 0.1585 0.0945 0.5966; 0.8503 0.4007 0.5959; 0.5026 0.7491 0.5908; 0.0013 0.7485 0.5717; 0.3494 0.4021 0.5643; 0.6567 0.0946 0.5641; 0.6549 0.5965 0.5158; 0.3498 0.9007 0.5157; 0.0028 0.2483 0.5093; 0.5027 0.2487 0.4907; 0.1557 0.5962 0.4843; 0.8505 0.9004 0.4842; 0.8488 0.4023 0.4359; 0.1561 0.0949 0.4357; 0.5042 0.7484 0.4283; 0.0029 0.7478 0.4092; 0.6552 0.0962 0.4041; 0.3471 0.4025 0.4034; 0.3508 0.9033 0.3554; 0.6538 0.5937 0.3551; 0.0002 0.2493 0.3513; 0.4971 0.2428 0.3290; 0.8350 0.9041 0.3210; 0.1443 0.0912 0.2755; 0.8393 0.3868 0.2752", "Al": "0.2728 0.6405 0.7011; 0.7062 0.8697 0.7002; 0.3176 0.1570 0.7000; 0.6924 0.3430 0.6970; 0.2166 0.8526 0.6249; 0.8013 0.6475 0.6212; 0.2050 0.3514 0.6195; 0.8045 0.1440 0.6188; 0.2958 0.6498 0.5408; 0.7081 0.8485 0.5403; 0.3000 0.1448 0.5400; 0.7047 0.3521 0.5398; 0.8008 0.1449 0.4602; 0.2056 0.3521 0.4600; 0.7973 0.6485 0.4597; 0.2097 0.8472 0.4591; 0.7010 0.3529 0.3812; 0.3006 0.1456 0.3805; 0.7042 0.8494 0.3788; 0.2890 0.6443 0.3751; 0.8132 0.1539 0.3030; 0.1880 0.3399 0.3001; 0.7995 0.6272 0.2998; 0.2329 0.8564 0.2989"}}, "run_times": ["a search of the faces with the learned potential PET-MAD, 5 runs (60 to 64 atoms): 154 to 241 s each on 16 vCPUs (AMD EPYC, Intel Xeon).", "relaxations with the learned potential PET-MAD, 2 runs (60 to 64 atoms): 22 to 25 s each on 8 vCPUs (Intel Xeon).", "a film's PBEsol single point in Quantum ESPRESSO (60 atoms): 687 s on 16 vCPUs (AMD EPYC).", "a crystal's PBEsol single point in Quantum ESPRESSO (10 atoms): 27 s on 8 vCPUs (Intel Xeon)."]}